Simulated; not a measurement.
{"formula": "Ag4GeTe4", "space_group": "Cmcm", "property": "Bader charges", "method": {"name": "r²SCAN+rVV10, with Bader's analysis of the density", "program": "our DFT code", "known_error": "In our tests on over 100 crystals, our DFT code's and VASP's mean charges of an element differed by 0.01 e in the median, and by about 0.3 e at most, in perchlorates, where our DFT code's match a calculation with all the electrons."}, "notes": ["Sites are numbered by element in the order of the structure's list, and are given only where an element's atoms differ by 0.05 e or more.", "A Bader charge is not an oxidation state: in a salt it's usually smaller, and in an alloy it also counts how the atoms share the space.", "Our own script averages the atoms' charges, and gives any maximum of the density on a bond between two like atoms of a non-metal or metalloid to those atoms.", "Electrons between the atoms, as in an electride, count as an atom's unless the density has a maximum there.", "The values leave out spin–orbit coupling.", "The remaining notes are on the crystal's structure and ground state.", "r²SCAN+rVV10 puts Cu's and Ag's filled d levels too high, so such a compound's gap is typically 0.6 to 1.1 eV too narrow, and can close."], "values": {"mean_charges_e": {"Ag": 0.17, "Ge": 0.45, "Te": -0.28}, "charges_of_unlike_sites_e": {"Ag1": 0.13, "Ag2": 0.21}, "mean_basin_volumes_Å3": {"Ag": 22.7, "Ge": 21.4, "Te": 35.6}}, "structure": {"cell": {"a": 11.576, "b": 9.596, "c": 9.161}, "sites": [["Ag", "8e", 0.1814, 0, 0], ["Ag", "8g", 0.1345, 0.199, 0.25], ["Ge", "4c", 0, 0.6367, 0.25], ["Te", "8f", 0, 0.1949, 0.5244], ["Te", "8g", 0.1888, 0.4859, 0.25]], "relaxed_in": "r²SCAN+rVV10", "starting_structure": "a calculated one from the Alexandria database"}, "ground_state": {"method": "r²SCAN+rVV10", "program": "our DFT code", "energy_above_hull_meV_per_atom": 57, "magnetic_order": "none"}, "run_times": {"this_property": ["Our DFT code, r²SCAN+rVV10 single point with Bader charges (18 atoms, 192 k-points): 32 s on 16 vCPUs (AMD EPYC)."]}}